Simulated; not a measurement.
{"what": "The least recoil energy that knocks F off a surface, as in sputtering and in the ion step of plasma atomic layer etching", "surface": "Si(100)-(2×1), with one H on each dimer atom, then modified (added HF: 4 in the cell, or 3.4 per nm²)", "kick": "It's given to the F atom, along the outward normal.", "series": "Other records change the material, its ending, the modifier, its coverage, the kicked atoms or the angle.", "method": "Born–Oppenheimer molecular dynamics in plane-wave PAW DFT, with r²SCAN in VASP, a cutoff of 400 eV and no dipole correction. It has a shifted 2×2 mesh, Gaussian smearing of 0.08 eV, whose free energy it follows, and the PAW files F, H and Si.", "search": "The kicked atoms are given one common velocity, and the rest start still, at 0 K. Velocity Verlet moves them on VASP's forces, with no thermostat and a time step that keeps each move under about 0.1 Å. As bonds stretch, the electrons are solved again from spin-polarised starts, and a lower state is taken. A trial near the threshold then goes back to about where that state became the lower. The energy that it still gains is added to the outward motion of the kicked atoms and their ligands. A trial ends once the leading atom has turned back, or has come clear, with whatever it carries, by 2.5 Å more than the covalent radii's sum and at least 4 Å, or by 0.8 Å less once it's over the whole slab and pulled by under 0.2 eV/Å. One that does neither in 1.6 ps or 700 steps, or that nears the slab's next image, counts as not leaving. One that is clear counts as leaving if it has energy to spare. That is its kinetic energy along the normal, less the binding that remains and the numerical drift of the total energy, of which a hot molecule, or one with atoms that weren't kicked, is charged only its rise's share. The binding comes from the slab and the fragment calculated apart, each neutral and as it stands. Kicks are tried until one that takes it off and one that doesn't lie within 6%. That assumes that a stronger kick never does less, which can fail where the atom runs into others or can take them with it. Where that seemed likely, a weaker kick was tried too.", "limits": "This is one site and one direction, and counts only the first flight. What leaves is taken to be neutral, and the electrons stay in their lowest state that was found. Their total spin is free to change, which a real flight may be too quick for, and would then cost more. There are no vibrations, which would spread the threshold, and no spin–orbit coupling, which would lower it for a heavy open-shell atom. It isn't the ion energy at which sputtering begins, since an ion passes on only part of its energy, and that has to be turned outwards.", "check_against_measurements": "Three thresholds in r²SCAN were checked against electron-beam damage. A threshold's largest part is the energy to free an atom, which was checked by 24 elements' cohesive energies, without zero-point or spin–orbit terms. In r²SCAN those are a mean of 0.36 eV (6%) off, and the differences between elements 0.51 eV (25%), of which 94% have the right sign. The three thresholds meet the marks that were set beforehand, but those differences miss theirs, of 20%, so a comparison between elemental solids is rough. Its bonds to other elements weren't checked.", "slab": "F₄H₂₈Si₅₆, over 118 Å². The slab was cut from the bulk crystal, with 7 atomic layers and an H-capped back. The lowest 2 layers and their H are held. Of the surface before its modification: This is the flat monohydride, whereas a wafer that was last cleaned in HF is rougher and richer in H. The modified layer is the lowest, in r²SCAN+rVV10 in our DFT code, of those that learned potentials proposed after 9,176 trial structures. A plasma leaves a layer that is less ordered, and often thicker. Its lattice is r²SCAN+rVV10's, from our DFT code. Its free atoms were relaxed in r²SCAN in VASP, to a largest force of 0.03 eV/Å.", "threshold_in_r²SCAN": {"eV": 5.85, "between_eV": [5.695, 5.929], "found": "where the spare energy vanishes, by interpolation", "the_F_leaves_just_above_it_as": "F₃Si"}, "the_kicked_atoms": {"about": "In r²SCAN, before the kick. Bonds are judged by distance, up to 1.25 times the covalent radii's sum, but none is counted between a compound's cations, and only one for an H on a non-metal. Bader's charges scatter by about 0.1 e between like atoms, and divide a bond between the host's own atoms unreliably.", "kicked_mass_Da": 19.0, "depth_of_the_F_under_the_highest_atom_Å": 0.0, "bonds_to_the_rest_Å": {"F–Si": [1.59]}, "Bader_charges_e": {"the_kicked_F": -0.83, "mean_of_the_atoms_that_hold_it": {"Si": 2.15}}, "the_slab's_gap_on_these_k_points_eV": 1.89}, "frozen_removal_energy": {"about": "The energy to take the kicked atoms far away with every atom frozen, theirs and the slab's, as single points on the r²SCAN structure. The slab and the free atoms are each neutral, and each the lowest that a few starting spins led to. The other methods start from r²SCAN's electronic states, and only rVV10 has long-range dispersion. Nothing relaxes, so it's more than a desorption energy.", "eV": {"r²SCAN": 6.74, "r²SCAN+rVV10": 6.77, "PBEsol": 7.03, "RPBE": 6.41, "HSE06": 6.6}, "the_methods": "agree that it costs energy", "spread_eV": 0.62, "spread_%_of_r²SCAN's": 9.2, "moments_in_r²SCAN_μB": {"free F": 1, "the slab that is left": 1.0}}, "trials_in_r²SCAN": [{"kick_eV": 4.3, "outcome": "the F turned back", "after_fs": 112, "steps_calculated": 75, "highest_rise_Å": 1.67, "drift_of_the_total_energy_%_of_the_kick": 4.0}, {"kick_eV": 5.049, "outcome": "the F turned back", "after_fs": 126, "steps_calculated": 85, "highest_rise_Å": 1.8, "drift_of_the_total_energy_%_of_the_kick": 3.6}, {"kick_eV": 5.471, "outcome": "the F turned back", "after_fs": 135, "steps_calculated": 91, "highest_rise_Å": 2.01, "gained_by_changes_of_spin_state_eV": 0.02, "drift_of_the_total_energy_%_of_the_kick": 3.3}, {"kick_eV": 5.695, "outcome": "F₃Si comes clear, but would fall back", "after_fs": 240, "steps_calculated": 161, "highest_rise_Å": 2.33, "binding_that_remains_eV": 0.06, "spare_eV": -0.05, "gained_by_changes_of_spin_state_eV": 0.02, "drift_of_the_total_energy_%_of_the_kick": 3.5}, {"kick_eV": 5.929, "outcome": "F₃Si leaves", "after_fs": 128, "steps_calculated": 87, "highest_rise_Å": 2.17, "binding_that_remains_eV": 0.14, "spare_eV": 0.03, "gained_by_changes_of_spin_state_eV": 0.03, "drift_of_the_total_energy_%_of_the_kick": 3.3}, {"kick_eV": 7.345, "outcome": "F₃Si leaves", "after_fs": 104, "steps_calculated": 76, "highest_rise_Å": 2.27, "kinetic_energy_along_the_normal_eV": 0.65, "binding_that_remains_eV": 0.25, "spare_eV": 0.34, "gained_by_changes_of_spin_state_eV": 0.03, "drift_of_the_total_energy_%_of_the_kick": 2.3}, {"kick_eV": 8.175, "outcome": "F₃Si leaves", "after_fs": 90, "steps_calculated": 64, "highest_rise_Å": 2.71, "kinetic_energy_along_the_normal_eV": 0.84, "binding_that_remains_eV": 0.08, "spare_eV": 0.72, "gained_by_changes_of_spin_state_eV": 0.02, "drift_of_the_total_energy_%_of_the_kick": 1.1}, {"kick_eV": 8.625, "outcome": "F₃Si leaves", "after_fs": 100, "steps_calculated": 83, "highest_rise_Å": 3.53, "kinetic_energy_along_the_normal_eV": 0.93, "binding_that_remains_eV": 0.55, "spare_eV": 0.34, "gained_by_changes_of_spin_state_eV": 0.03, "drift_of_the_total_energy_%_of_the_kick": 1.0}, {"kick_eV": 9.099, "outcome": "F leaves", "after_fs": 86, "steps_calculated": 66, "highest_rise_Å": 4.09, "kinetic_energy_along_the_normal_eV": 0.75, "binding_that_remains_eV": 0.59, "spare_eV": 0.12, "gained_by_changes_of_spin_state_eV": 0.03, "drift_of_the_total_energy_%_of_the_kick": 0.4}, {"kick_eV": 9.73, "outcome": "F leaves", "after_fs": 71, "steps_calculated": 53, "highest_rise_Å": 4.13, "kinetic_energy_along_the_normal_eV": 1.7, "binding_that_remains_eV": 0.51, "spare_eV": 1.15, "gained_by_changes_of_spin_state_eV": 0.07, "drift_of_the_total_energy_%_of_the_kick": 0.4}], "the_slowest_flight_that_left": {"about": "In r²SCAN, after the kick of 5.929 eV. The rise, the kinetic energy and the pull are along the normal, for the centre of mass of the kicked atoms with any ligands that hung on them, less any that have broken away. Their moment is that within the PAW spheres, which hold only part of it.", "columns": ["fs", "rise_Å", "kinetic_energy_eV", "the_cell's_potential_energy_eV", "pull_back_eV_per_Å", "moment_μB"], "rows": [[7.23, 0.53, 4.52, 1.32, 3.96, 0.0], [15.85, 1.04, 2.44, 2.77, 4.05, 0.0], [29.35, 1.53, 0.49, 3.63, 4.14, 0.0], [113.35, 2.0, 0.57, 4.56, 2.85, 0.05]], "hardest_pull_eV_per_Å": 4.55, "at_a_rise_of_Å": 1.64, "as_F₃Si_comes_clear": {"angle_from_the_normal_deg": 23, "kinetic_energy_of_its_rotation_and_vibration_eV": 0.92, "kinetic_energy_of_the_slab_eV": 0.16, "largest_move_of_an_atom_of_the_slab_Å": 0.32}}, "least_energy_of_a_particle_that_could_give_the_kick": {"about": "By the kinematics of one elastic head-on collision, from the r²SCAN threshold. They hold only for one direct hit from behind the atom, as by an electron that has crossed a thin foil, and aren't thresholds for a plasma's ions.", "an_ion_eV": {"He": 10.2, "Ne": 5.85, "Ar": 6.69, "Kr": 9.7, "Xe": 13.2}, "an_electron_keV": 48.3}, "tests_of_the_method": {"The frozen removal energy in r²SCAN on a Γ-centred 3×3 mesh": {"eV": 6.74, "difference_eV": 0.0, "difference_%": 0.0}}, "structure": {"about": "In Å, with atoms counted from 0.", "cell": [[10.872, 0.0, 0.0], [0.0, 10.872, 0.0], [0.0, 0.0, 26.2]], "symbols": ["Si", "Si", "Si", "Si", "Si", "Si", "Si", "Si", "Si", "Si", "Si", "Si", "Si", "Si", "Si", "Si", "H", "H", "H", "H", "H", "H", "H", "H", "H", "H", "H", "H", "H", "H", "H", "H", "Si", "Si", "Si", "Si", "Si", "Si", "Si", "Si", "Si", "Si", "Si", "Si", "Si", "Si", "Si", "Si", "Si", "Si", "Si", "Si", "Si", "Si", "Si", "Si", "Si", "Si", "Si", "Si", "Si", "Si", "Si", "Si", "Si", "Si", "Si", "Si", "Si", "Si", "Si", "H", "H", "H", "H", "H", "H", "F", "F", "H", "H", "F", "H", "F", "H", "Si", "H", "H"], "positions": [[5.436, 5.436, 2.928], [8.154, 8.154, 2.928], [5.436, 0.0, 2.928], [8.154, 2.718, 2.928], [0.0, 5.436, 2.928], [2.718, 8.154, 2.928], [0.0, 0.0, 2.928], [2.718, 2.718, 2.928], [9.513, 6.795, 4.287], [1.359, 9.513, 4.287], [9.513, 1.359, 4.287], [1.359, 4.077, 4.287], [4.077, 6.795, 4.287], [6.795, 9.513, 4.287], [4.077, 1.359, 4.287], [6.795, 4.077, 4.287], [4.63, 4.63, 2.006], [6.242, 6.242, 2.006], [7.348, 7.348, 2.006], [8.959, 8.959, 2.006], [4.632, 10.068, 2.0], [6.239, 0.804, 2.0], [7.35, 1.914, 2.0], [8.957, 3.522, 2.0], [0.804, 6.239, 2.0], [10.068, 4.632, 2.0], [3.522, 8.957, 2.0], [1.914, 7.35, 2.0], [0.806, 0.806, 2.006], [10.066, 10.066, 2.006], [1.912, 1.912, 2.006], [3.524, 3.524, 2.006], [8.156, 5.427, 5.64], [0.013, 8.154, 5.644], [8.156, 0.013, 5.645], [10.876, 2.713, 5.641], [2.692, 5.448, 5.64], [5.44, 8.152, 5.631], [2.726, 10.87, 5.65], [5.438, 2.701, 5.643], [1.349, 6.802, 7.04], [4.099, 9.509, 7.001], [1.364, 1.364, 7.007], [4.035, 4.052, 6.952], [6.791, 6.79, 6.981], [9.546, 9.543, 6.981], [6.8, 1.357, 7.031], [9.512, 4.062, 7.002], [-0.043, 5.432, 8.382], [2.752, 8.164, 8.377], [0.015, 0.025, 8.385], [2.703, 2.731, 8.373], [5.377, 5.405, 8.273], [8.177, 8.183, 8.289], [5.447, -0.019, 8.394], [8.144, 2.74, 8.397], [4.118, 6.764, 9.707], [6.823, 9.449, 9.729], [4.091, 1.385, 9.708], [6.73, 4.135, 9.687], [9.38, 6.754, 9.698], [1.457, 9.591, 9.716], [9.504, 1.367, 9.758], [1.331, 4.082, 9.734], [2.571, 5.596, 11.028], [5.919, 7.641, 10.946], [2.907, -0.068, 11.073], [5.583, 2.606, 11.002], [7.589, 5.91, 10.939], [7.715, 11.175, 13.184], [8.409, 10.586, 11.037], [1.639, 6.581, 11.64], [9.473, 9.579, 11.322], [7.965, 5.544, 12.331], [6.642, 1.613, 11.329], [3.874, -1.029, 11.671], [5.038, 3.119, 12.278], [8.055, 12.685, 13.543], [8.466, 10.285, 14.266], [2.193, 0.619, 12.177], [0.664, -2.118, 10.644], [6.167, 10.955, 13.476], [10.209, 7.518, 10.656], [3.287, 4.841, 12.266], [5.557, 8.006, 12.343], [-0.141, 2.855, 11.088], [0.554, 2.174, 12.207], [9.767, 3.83, 11.669]], "held_atoms": [0, 1, 2, 3, 4, 5, 6, 7, 8, 9, 10, 11, 12, 13, 14, 15, 16, 17, 18, 19, 20, 21, 22, 23, 24, 25, 26, 27, 28, 29, 30, 31], "kicked_atoms": [78], "direction_of_the_kick": [0, 0, 1], "moves_of_over_0.2_Å_by_the_end_of_the_trial_at_5.929_eV": {"Si 69": [0.03, 0.05, 1.85], "H 72": [0.0, -0.03, 0.32], "H 74": [-0.02, -0.03, 0.26], "F 77": [0.59, -0.27, 0.73], "F 78": [-1.63, 1.89, 2.16], "F 81": [0.39, -0.73, 0.92]}}, "run_times": ["r²SCAN relaxation in VASP (88 atoms): 451 s on 32 vCPUs (Intel Xeon).", "single point in VASP (r²SCAN), 11 runs (84 to 88 atoms): 68 to 642 s each on 32 vCPUs (AMD EPYC, Intel Xeon).", "single points of a free atom or molecule in VASP, in several spin states (r²SCAN), 6 runs (1 to 4 atoms): 45 to 71 s each on 16 vCPUs (AMD EPYC).", "a leg of a r²SCAN trajectory in VASP, 20 runs (88 atoms): 1,052 to 4,830 s each on 32 vCPUs (AMD EPYC, Intel Xeon).", "single points in VASP (r²SCAN, r²SCAN+rVV10, PBEsol, RPBE), 2 runs (87 to 88 atoms): 158 to 252 s each on 32 vCPUs (AMD EPYC).", "single points of a free atom or molecule in VASP, in several spin states (r²SCAN, r²SCAN+rVV10, PBEsol, RPBE) (1 atoms): 59 s on 16 vCPUs (AMD EPYC).", "r²SCAN single point in VASP, with Bader's charges by critic2 (88 atoms): 138 s on 32 vCPUs (Intel Xeon).", "single points in VASP (r²SCAN, HSE06), 2 runs (87 to 88 atoms): 690 to 1,205 s each on 32 vCPUs (AMD EPYC, Intel Xeon).", "single points of a free atom or molecule in VASP, in several spin states (r²SCAN, HSE06) (1 atoms): 47 s on 16 vCPUs (AMD EPYC)."]}